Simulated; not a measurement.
{"formula": "Sc2Au", "space_group": "Pnma", "property": "plasma frequency and Fermi velocity", "method": {"name": "r²SCAN", "program": "The DFT code and BoltzTraP2 26.3.1", "known_error": "In our tests on 28 metals, its plasma frequencies missed the measured ones by 13% in the median and were mostly too high, most of all in the magnets Fe and FeSn, at 1.7 and 2.6 times the measured."}, "notes": ["BoltzTraP2 interpolated the bands from 948 irreducible k-points. The sums over the Fermi surface are at 300 K, without spin–orbit coupling. The plasma frequency is Drude's, unscreened. All electrons are taken to have one mean free path λ, which isn't calculated. Correlations that make electrons heavier are left out."], "structure": {"cell": {"a": 6.552, "b": 4.671, "c": 8.334}, "sites": [["Sc", "4c", 0.016, 0.25, 0.1843], ["Sc", "4c", 0.1535, 0.25, 0.5781], ["Au", "4c", 0.2425, 0.25, 0.9018]], "relaxed_in": "r²SCAN", "starting_structure": "a calculated one from the Materials Project"}, "values": {"plasma_frequency_eV": 1.94, "rms_fermi_velocity_1e5_m_per_s": 2.48, "resistivity_times_mean_free_path_1e-16_ohm_m2": 36.3, "lowest_plasma_frequency_eV": 1.49, "highest_plasma_frequency_eV": 2.47, "resistivity_times_mean_free_path_along_best_axis_1e-16_ohm_m2": 26.7, "resistivity_times_mean_free_path_along_worst_axis_1e-16_ohm_m2": 49.7}, "ground_state": {"method": "r²SCAN", "program": "dft", "energy_above_hull_meV_per_atom": 0, "magnetic_order": "none"}, "notes_on_the_results": {"notes": ["The plasma frequency is 2.47 eV along b, 1.74 along c and 1.49 along a, with a root mean square of 1.94. On their own k-mesh, these sums have 0.50 states per eV and atom at the Fermi level.", "The resistivity times λ is 26.7 × 10⁻¹⁶ Ω m² along b, 39.8 along c and 49.7 along a, with a harmonic mean of 36.3."]}, "run_times": {"this_property": ["r²SCAN single point with band energies, 7 runs (12 atoms, 168 k-points): from 12 s (bands at 60 k-points) to 36 s (bands at 948 k-points) on 16 vCPUs (AMD EPYC), summing to 2.5 min.", "BoltzTraP2, band interpolation and Boltzmann transport, 4 runs (12 atoms, 8 bands): from 3 s (60 irreducible k-points) to 7 s (948 irreducible k-points) on 4 vCPUs (AMD EPYC), summing to 16 s.", "Together these used 41 vCPU-minutes."]}}